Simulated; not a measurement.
{"formula": "Ni6CuAl", "space_group": "P4/mmm", "property": "electric field gradients and quadrupole couplings", "method": {"name": "r²SCAN", "program": "our DFT code", "known_error": "In our tests on 74 crystals, none a known magnet or with a U, 83 quadrupole couplings lay typically 10% from the measured ones, but small ones can be far off, and in four salts with nearly degenerate d orbitals Fe's Mössbauer splittings were mostly 1.6 to 3 times too large."}, "notes": ["The gradients are for atoms at rest. Vzz is the tensor's principal value of largest size. A coupling is the size of eQVzz/h, for the isotope's tabulated quadrupole moment Q (Stone, IAEA, INDC(NDS)-0833, 2021). A site's number counts its element's sites in the structure's order.", "The gradients are those of the magnetic state, whose order, uneven filling of the orbitals or slight distortion can give a site a gradient or an asymmetry that the structure's symmetry forbids. Where it makes a site's atoms differ, the largest is given. An NQR line leaves out the hyperfine field of that order, which would split it.", "The remaining notes are on the crystal's structure and ground state.", "r²SCAN can give a metal moments that are too large, or that the real one lacks, and can choose the wrong order."], "caution": "Some of these results are doubtful; see the notes after them.", "values": {"sites": {"Ni1": {"Vzz_1e21_V_per_m2": 1.43, "asymmetry": 0.0, "isotope": "61Ni", "quadrupole_coupling_size_MHz": 5.61, "highest_NQR_line_MHz": 2.8}, "Ni2": {"Vzz_1e21_V_per_m2": -1.42, "asymmetry": 0.0, "isotope": "61Ni", "quadrupole_coupling_size_MHz": 5.57, "highest_NQR_line_MHz": 2.78}, "Ni3": {"Vzz_1e21_V_per_m2": 0.22, "asymmetry": 0.66, "isotope": "61Ni", "quadrupole_coupling_size_MHz": 0.852, "highest_NQR_line_MHz": 0.456}, "Cu": {"Vzz_1e21_V_per_m2": -0.44, "asymmetry": 0.0, "Vzz_axis": "along c", "isotope": "63Cu", "quadrupole_coupling_size_MHz": 2.32, "highest_NQR_line_MHz": 1.16}, "Al": {"Vzz_1e21_V_per_m2": -0.22, "asymmetry": 0.0, "isotope": "27Al", "quadrupole_coupling_size_MHz": 0.784, "highest_NQR_line_MHz": 0.235}}}, "structure": {"cell": {"a": 3.51, "c": 7.044}, "sites": [["Ni", "1a", 0, 0, 0], ["Ni", "1b", 0, 0, 0.5], ["Ni", "4i", 0, 0.5, 0.2484], ["Cu", "1c", 0.5, 0.5, 0], ["Al", "1d", 0.5, 0.5, 0.5]], "relaxed_in": "r²SCAN", "starting_structure": "a calculated one from the Materials Project"}, "ground_state": {"method": "r²SCAN", "program": "our DFT code", "energy_above_hull_meV_per_atom": 38, "magnetic_order": "ferromagnetic"}, "notes_on_the_results": {"notes": ["By Löwdin's projections, Cu's d orbitals hold 9.72 electrons, and dxy + dx²−y² − (dxz + dyz)/2 − dz² is −0.01, with z along the axis of Vzz. These counts move charge from anions to cations, so they compare only between sites with like neighbours, and to about 0.03 electron. A positive imbalance makes Vzz more positive, but uneven p orbitals, which aren't counted, often outweigh it.", "The gradient at Ni1, Ni2 and Ni3 is less sure than the known error says. In our repeats of gradients over 0.3 × 10²¹ V/m² that passed our other checks, our DFT code's and VASP's sizes differed by over a quarter at 17 of 48 sites of Ni and 12 of 44 of Ir, against 4% of all others.", "At Ni1, Ni2, Ni3 and Al, a coarser mesh of k-points may change the gradient by up to a quarter, or by 0.04 × 10²¹ V/m² where it is small."]}, "run_times": {"this_property": ["Our DFT code, r²SCAN single point with electric field gradients, 2 runs (8 atoms, spin-polarised): 47 s (2,028 k-points) and 95 s (4,536 k-points) on 16 vCPUs (Intel Xeon).", "Our DFT code, r²SCAN single point (8 atoms, 980 k-points, spin-polarised): 1.9 min on 4 vCPUs (Intel Xeon).", "Together these used 45 vCPU-minutes."]}}